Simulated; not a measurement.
{"material": "amorphous La₀.₇Sr₀.₃O₁.₃₅ on GaN", "family": "amorphous insulators on GaN and silicon carbide", "design": {"channel": "GaN", "host": "La", "guest": "Sr", "share": 0.3, "nitrogen": 0}, "what": "one periodic stack of partly crystallised La₀.₇Sr₀.₃O₁.₃₅ and GaN(0001), with two interfaces", "formula": "Ga120La28Sr12H18N120O63", "method": "Quenched from the melt with the learned potential PET-MAD, and partly relaxed in r²SCAN with the channel's inner planes held. The barriers use this stack's line-up, HSE06 edges for the channel, and dielectric-dependent PBE0 edges for the vibrating glass. The channel is two mirrored halves, whose backs are capped with hydrogen and face each other across a gap.", "check_against_measurements": {"summary": "Barriers for holes were compared with 18 photoemission values from three groups, mostly of simple oxides on GaN. A change of insulator within one group's values was 0.63 eV off, against 1.03 eV for predicting no change, but among the metal oxides alone it was hardly better than predicting no change. Barriers for electrons failed the same check (1.6 eV off, no better than no change), and oxynitrides, the interface's own dipole and the other properties are unchecked.", "properties": {"barrier for holes": {"bar": "missed, with an error in a change of 0.63 eV, where 0.5 was allowed and predicting no change gives 1.03", "least_change_taken_as_resolved": "0.65 eV"}}, "failed": {"barrier for electrons": "an error in a change of 1.63 eV, against a bar of 0.50 and 1.60 for predicting no change"}}, "known_limit": "Against 12 measured cases on GaN and SiC, ten of this method's conduction edges were within about 0.8 eV, as often high as low. MgO's was about 3 eV too low, and that of an oxide of Al and Ti 1.5 eV too high. So a change in the barrier for electrons between insulators was no better than predicting none.", "caveats": ["By our own rule, a cell is partly crystallised if its cations' strongest Bragg peak is over half a perfect crystal's. Glassy ones have 0.15 to 0.4 of it, and some lie between.", "The hybrid's gaps of these glasses can miss those of real films by about 2 eV either way. Silica's is 9.9 eV against a measured 8.9 (Afanas'ev and Stesmans, 2000), and MgO's barriers on GaN are 2.3 eV for holes and 0.1 for electrons, against a measured 1.2 and 2.8 (Supardan and colleagues, 2019)."], "caution": "Some of these results are doubtful; see the notes after them.", "against_photoemission": "This very pair wasn't compared. In the check's La₂O₃ on GaN, the barrier for holes is 0.97 eV below one group's measured value. This design may miss by another amount.", "quench_ps": 13.8, "partly_crystallised": true, "strongest_bragg_peak_of_the_cations": 0.505, "barriers_ev": {"electrons": 1.46, "holes": 0.146}, "r2scan_gap_at_one_k_point_ev": 1.693, "largest_force_left_ev_angstrom": 0.411, "structure_from_learned_potential": {"lattice_angstrom": [[9.567, 5.524, 0.0], [-9.567, 5.524, 0.0], [0.0, 0.0, 49.379]], "sites_fractional": [["Ga", 0.999, 0.4908, 0.5715], ["Ga", 0.1852, 0.8318, 0.5662], ["Ga", 0.0002, 0.0074, 0.57], ["Ga", 0.1787, 0.3386, 0.5701], ["Ga", 0.3294, 0.6807, 0.565], ["Ga", 0.3298, 0.1573, 0.5689], ["Ga", 0.5025, 0.5067, 0.5618], ["Ga", 0.6663, 0.8477, 0.568], ["Ga", 0.4892, 0.9762, 0.568], ["Ga", 0.6602, 0.3312, 0.5721], ["Ga", 0.8449, 0.674, 0.5735], ["Ga", 0.8285, 0.1593, 0.5627], ["N", 0.1533, 0.654, 0.5534], ["N", 0.3403, 0.0024, 0.5531], ["N", 0.1696, 0.1692, 0.5558], ["N", 0.3357, 0.5107, 0.5553], ["N", 0.5009, 0.8275, 0.5514], ["N", 0.4965, 0.3341, 0.5564], ["N", 0.6743, 0.6758, 0.5585], ["N", 0.8365, 0.9986, 0.5532], ["N", 0.659, 0.1608, 0.5576], ["N", 0.8311, 0.498, 0.5586], ["N", 0.012, 0.8396, 0.5582], ["N", 0.0016, 0.3266, 0.5563], ["Ga", 0.1639, 0.6647, 0.5145], ["Ga", 0.334, 0.0004, 0.5145], ["Ga", 0.1667, 0.1666, 0.5162], ["Ga", 0.3318, 0.5009, 0.5148], ["Ga", 0.5005, 0.8333, 0.5134], ["Ga", 0.4995, 0.3311, 0.5156], ["Ga", 0.6705, 0.6702, 0.5159], ["Ga", 0.8345, 0.9992, 0.5142], ["Ga", 0.664, 0.1661, 0.5159], ["Ga", 0.8336, 0.5002, 0.5177], ["Ga", 0.0017, 0.8345, 0.517], ["Ga", 0.0018, 0.3343, 0.5158], ["N", 0.0, 0.5, 0.5027], ["N", 0.1667, 0.8333, 0.5027], ["N", 0.0, 0.0, 0.5027], ["N", 0.1667, 0.3333, 0.5027], ["N", 0.3333, 0.6667, 0.5027], ["N", 0.3333, 0.1667, 0.5027], ["N", 0.5, 0.5, 0.5027], ["N", 0.6667, 0.8333, 0.5027], ["N", 0.5, 0.0, 0.5027], ["N", 0.6667, 0.3333, 0.5027], ["N", 0.8333, 0.6667, 0.5027], ["N", 0.8333, 0.1667, 0.5027], ["Ga", 0.0, 0.5, 0.463], ["Ga", 0.1667, 0.8333, 0.463], ["Ga", 0.0, 0.0, 0.463], ["Ga", 0.1667, 0.3333, 0.463], ["Ga", 0.3333, 0.6667, 0.463], ["Ga", 0.3333, 0.1667, 0.463], ["Ga", 0.5, 0.5, 0.463], ["Ga", 0.6667, 0.8333, 0.463], ["Ga", 0.5, 0.0, 0.463], ["Ga", 0.6667, 0.3333, 0.463], ["Ga", 0.8333, 0.6667, 0.463], ["Ga", 0.8333, 0.1667, 0.463], ["N", 0.1667, 0.6667, 0.4501], ["N", 0.3333, 1.0, 0.4501], ["N", 0.1667, 0.1667, 0.4501], ["N", 0.3333, 0.5, 0.4501], ["N", 0.5, 0.8333, 0.4501], ["N", 0.5, 0.3333, 0.4501], ["N", 0.6667, 0.6667, 0.4501], ["N", 0.8333, 1.0, 0.4501], ["N", 0.6667, 0.1667, 0.4501], ["N", 0.8333, 0.5, 0.4501], ["N", 0.0, 0.8333, 0.4501], ["N", 1.0, 0.3333, 0.4501], ["Ga", 0.1667, 0.6667, 0.4104], ["Ga", 0.3333, 1.0, 0.4104], ["Ga", 0.1667, 0.1667, 0.4104], ["Ga", 0.3333, 0.5, 0.4104], ["Ga", 0.5, 0.8333, 0.4104], ["Ga", 0.5, 0.3333, 0.4104], ["Ga", 0.6667, 0.6667, 0.4104], ["Ga", 0.8333, 1.0, 0.4104], ["Ga", 0.6667, 0.1667, 0.4104], ["Ga", 0.8333, 0.5, 0.4104], ["Ga", 0.0, 0.8333, 0.4104], ["Ga", 1.0, 0.3333, 0.4104], ["N", 0.0, 0.5, 0.3975], ["N", 0.1667, 0.8333, 0.3975], ["N", 0.0, 0.0, 0.3975], ["N", 0.1667, 0.3333, 0.3975], ["N", 0.3333, 0.6667, 0.3975], ["N", 0.3333, 0.1667, 0.3975], ["N", 0.5, 0.5, 0.3975], ["N", 0.6667, 0.8333, 0.3975], ["N", 0.5, 0.0, 0.3975], ["N", 0.6667, 0.3333, 0.3975], ["N", 0.8333, 0.6667, 0.3975], ["N", 0.8333, 0.1667, 0.3975], ["Ga", 0.0, 0.5, 0.3578], ["Ga", 0.1667, 0.8333, 0.3578], ["Ga", 0.0, 0.0, 0.3578], ["Ga", 0.1667, 0.3333, 0.3578], ["Ga", 0.3333, 0.6667, 0.3578], ["Ga", 0.3333, 0.1667, 0.3578], ["Ga", 0.5, 0.5, 0.3578], ["Ga", 0.6667, 0.8333, 0.3578], ["Ga", 0.5, 0.0, 0.3578], ["Ga", 0.6667, 0.3333, 0.3578], ["Ga", 0.8333, 0.6667, 0.3578], ["Ga", 0.8333, 0.1667, 0.3578], ["N", 0.1667, 0.6667, 0.3449], ["N", 0.3333, 1.0, 0.3449], ["N", 0.1667, 0.1667, 0.3449], ["N", 0.3333, 0.5, 0.3449], ["N", 0.5, 0.8333, 0.3449], ["N", 0.5, 0.3333, 0.3449], ["N", 0.6667, 0.6667, 0.3449], ["N", 0.8333, 1.0, 0.3449], ["N", 0.6667, 0.1667, 0.3449], ["N", 0.8333, 0.5, 0.3449], ["N", 0.0, 0.8333, 0.3449], ["N", 1.0, 0.3333, 0.3449], ["H", 0.3333, 1.0, 0.3242], ["H", 0.1667, 0.1667, 0.3242], ["H", 0.3333, 0.5, 0.3242], ["H", 0.5, 0.8333, 0.3242], ["H", 0.6667, 0.6667, 0.3242], ["H", 0.6667, 0.1667, 0.3242], ["H", 0.8333, 0.5, 0.3242], ["H", 0.0, 0.8333, 0.3242], ["H", 1.0, 0.3333, 0.3242], ["Ga", 0.006, 0.5002, 0.9961], ["Ga", 0.1686, 0.8489, 0.9967], ["Ga", 0.0013, 0.9969, 0.0124], ["Ga", 0.1588, 0.3178, 0.999], ["Ga", 0.3368, 0.6745, 0.9967], ["Ga", 0.3349, 0.166, 0.0116], ["Ga", 0.4912, 0.4945, 0.998], ["Ga", 0.6719, 0.8281, 0.0004], ["Ga", 0.503, 0.0033, 0.0008], ["Ga", 0.6674, 0.3338, 0.9983], ["Ga", 0.8389, 0.6674, 0.9983], ["Ga", 0.8328, 0.1637, 0.9988], ["N", 0.1683, 0.676, 0.0096], ["N", 0.3351, 0.9985, 0.0147], ["N", 0.168, 0.1652, 0.0168], ["N", 0.3248, 0.4967, 0.0109], ["N", 0.5059, 0.8355, 0.0122], ["N", 0.5019, 0.335, 0.0133], ["N", 0.6649, 0.6575, 0.0121], ["N", 0.8345, 0.9999, 0.0143], ["N", 0.6699, 0.1694, 0.0127], ["N", 0.8371, 0.499, 0.011], ["N", 0.0007, 0.8296, 0.0145], ["N", 0.9994, 0.3308, 0.0119], ["Ga", 0.1668, 0.6671, 0.0506], ["Ga", 0.3332, 0.9957, 0.0542], ["Ga", 0.1672, 0.1697, 0.0562], ["Ga", 0.3323, 0.5005, 0.0513], ["Ga", 0.4999, 0.8325, 0.0521], ["Ga", 0.5049, 0.3381, 0.0536], ["Ga", 0.6668, 0.6651, 0.0519], ["Ga", 0.8294, 0.0003, 0.0541], ["Ga", 0.6674, 0.1677, 0.0523], ["Ga", 0.8348, 0.4996, 0.0513], ["Ga", 0.0001, 0.8281, 0.0541], ["Ga", 0.9997, 0.3338, 0.0517], ["N", 0.0, 0.5, 0.0656], ["N", 0.1667, 0.8333, 0.0656], ["N", 0.0, 0.0, 0.0656], ["N", 0.1667, 0.3333, 0.0656], ["N", 0.3333, 0.6667, 0.0656], ["N", 0.3333, 0.1667, 0.0656], ["N", 0.5, 0.5, 0.0656], ["N", 0.6667, 0.8333, 0.0656], ["N", 0.5, 0.0, 0.0656], ["N", 0.6667, 0.3333, 0.0656], ["N", 0.8333, 0.6667, 0.0656], ["N", 0.8333, 0.1667, 0.0656], ["Ga", 0.0, 0.5, 0.1052], ["Ga", 0.1667, 0.8333, 0.1052], ["Ga", 0.0, 0.0, 0.1052], ["Ga", 0.1667, 0.3333, 0.1052], ["Ga", 0.3333, 0.6667, 0.1052], ["Ga", 0.3333, 0.1667, 0.1052], ["Ga", 0.5, 0.5, 0.1052], ["Ga", 0.6667, 0.8333, 0.1052], ["Ga", 0.5, 0.0, 0.1052], ["Ga", 0.6667, 0.3333, 0.1052], ["Ga", 0.8333, 0.6667, 0.1052], ["Ga", 0.8333, 0.1667, 0.1052], ["N", 0.1667, 0.6667, 0.1182], ["N", 0.3333, 1.0, 0.1182], ["N", 0.1667, 0.1667, 0.1182], ["N", 0.3333, 0.5, 0.1182], ["N", 0.5, 0.8333, 0.1182], ["N", 0.5, 0.3333, 0.1182], ["N", 0.6667, 0.6667, 0.1182], ["N", 0.8333, 1.0, 0.1182], ["N", 0.6667, 0.1667, 0.1182], ["N", 0.8333, 0.5, 0.1182], ["N", 0.0, 0.8333, 0.1182], ["N", 1.0, 0.3333, 0.1182], ["Ga", 0.1667, 0.6667, 0.1578], ["Ga", 0.3333, 1.0, 0.1578], ["Ga", 0.1667, 0.1667, 0.1578], ["Ga", 0.3333, 0.5, 0.1578], ["Ga", 0.5, 0.8333, 0.1578], ["Ga", 0.5, 0.3333, 0.1578], ["Ga", 0.6667, 0.6667, 0.1578], ["Ga", 0.8333, 1.0, 0.1578], ["Ga", 0.6667, 0.1667, 0.1578], ["Ga", 0.8333, 0.5, 0.1578], ["Ga", 0.0, 0.8333, 0.1578], ["Ga", 1.0, 0.3333, 0.1578], ["N", 0.0, 0.5, 0.1708], ["N", 0.1667, 0.8333, 0.1708], ["N", 0.0, 0.0, 0.1708], ["N", 0.1667, 0.3333, 0.1708], ["N", 0.3333, 0.6667, 0.1708], ["N", 0.3333, 0.1667, 0.1708], ["N", 0.5, 0.5, 0.1708], ["N", 0.6667, 0.8333, 0.1708], ["N", 0.5, 0.0, 0.1708], ["N", 0.6667, 0.3333, 0.1708], ["N", 0.8333, 0.6667, 0.1708], ["N", 0.8333, 0.1667, 0.1708], ["Ga", 0.0, 0.5, 0.2104], ["Ga", 0.1667, 0.8333, 0.2104], ["Ga", 0.0, 0.0, 0.2104], ["Ga", 0.1667, 0.3333, 0.2104], ["Ga", 0.3333, 0.6667, 0.2104], ["Ga", 0.3333, 0.1667, 0.2104], ["Ga", 0.5, 0.5, 0.2104], ["Ga", 0.6667, 0.8333, 0.2104], ["Ga", 0.5, 0.0, 0.2104], ["Ga", 0.6667, 0.3333, 0.2104], ["Ga", 0.8333, 0.6667, 0.2104], ["Ga", 0.8333, 0.1667, 0.2104], ["N", 0.1667, 0.6667, 0.2233], ["N", 0.3333, 1.0, 0.2233], ["N", 0.1667, 0.1667, 0.2233], ["N", 0.3333, 0.5, 0.2233], ["N", 0.5, 0.8333, 0.2233], ["N", 0.5, 0.3333, 0.2233], ["N", 0.6667, 0.6667, 0.2233], ["N", 0.8333, 1.0, 0.2233], ["N", 0.6667, 0.1667, 0.2233], ["N", 0.8333, 0.5, 0.2233], ["N", 0.0, 0.8333, 0.2233], ["N", 1.0, 0.3333, 0.2233], ["H", 0.3333, 1.0, 0.244], ["H", 0.1667, 0.1667, 0.244], ["H", 0.3333, 0.5, 0.244], ["H", 0.5, 0.8333, 0.244], ["H", 0.6667, 0.6667, 0.244], ["H", 0.6667, 0.1667, 0.244], ["H", 0.8333, 0.5, 0.244], ["H", 0.0, 0.8333, 0.244], ["H", 1.0, 0.3333, 0.244], ["Sr", 0.7392, 0.8218, 0.6336], ["O", 0.6738, 0.6549, 0.7363], ["La", 0.6184, 0.5916, 0.6896], ["O", 0.9861, 0.0223, 0.9056], ["O", 0.2002, 0.7092, 0.7978], ["O", 0.8269, 0.5036, 0.9136], ["La", 0.4313, 0.8341, 0.8191], ["O", 0.4644, 0.4631, 0.9614], ["O", 0.9719, 0.0269, 0.6063], ["O", 0.0886, 0.9139, 0.7222], ["La", 0.1155, 0.9461, 0.6283], ["La", 0.7997, 0.9407, 0.8715], ["O", 0.1806, 0.4523, 0.6608], ["O", 0.3646, 0.6993, 0.96], ["La", 0.5717, 0.8943, 0.94], ["La", 0.0355, 0.2624, 0.6338], ["O", 0.0225, 0.4712, 0.6073], ["O", 0.0341, 0.7692, 0.8811], ["O", 0.8779, 0.6994, 0.962], ["Sr", 0.4304, 0.1914, 0.8175], ["O", 0.9606, 0.4868, 0.8463], ["La", 0.9879, 0.7211, 0.6962], ["O", 0.9014, 0.1617, 0.8505], ["La", 0.2279, 0.4203, 0.7055], ["O", 0.176, 0.9356, 0.9634], ["O", 0.5206, 0.5833, 0.6412], ["La", 0.8049, 0.2641, 0.8224], ["O", 0.33, 0.5929, 0.8397], ["Sr", 0.7147, 0.268, 0.6949], ["O", 0.5782, 0.073, 0.8084], ["La", 0.4716, 0.9054, 0.6962], ["O", 0.6874, 0.028, 0.7154], ["O", 0.6677, 0.0984, 0.91], ["O", 0.1679, 0.1487, 0.6508], ["O", 0.2596, 0.266, 0.8366], ["O", 0.8049, 0.2243, 0.6479], ["O", 0.0229, 0.6072, 0.7378], ["Sr", 0.2485, 0.466, 0.9422], ["Sr", 0.763, 0.5046, 0.7603], ["O", 0.1326, 0.2355, 0.9648], ["La", 0.0622, 0.7221, 0.8322], ["O", 0.3039, 0.9525, 0.845], ["O", 0.902, 0.6739, 0.7978], ["O", 0.5317, 0.7181, 0.7954], ["O", 0.6309, 0.3128, 0.6087], ["O", 0.6472, 0.7798, 0.9095], ["La", 0.3516, 0.6361, 0.6373], ["O", 0.3544, 0.0717, 0.905], ["O", 0.4848, 0.021, 0.9642], ["O", 0.8436, 0.3435, 0.7783], ["O", 0.2378, 0.3719, 0.6055], ["Sr", 0.0491, 0.6976, 0.9312], ["Sr", 0.8997, 0.9808, 0.7242], ["La", 0.3602, 0.4712, 0.8047], ["La", 0.0816, 0.5004, 0.7713], ["O", 0.5614, 0.8846, 0.8608], ["O", 0.3303, 0.8209, 0.5917], ["O", 0.4069, 0.369, 0.7013], ["La", 0.1195, 0.3933, 0.8569], ["Sr", 0.403, 0.3205, 0.6312], ["Sr", 0.8394, 0.4813, 0.6325], ["La", 0.7713, 0.7759, 0.805], ["Sr", 0.1895, 0.8638, 0.76], ["La", 0.3891, 0.1411, 0.9469], ["La", 0.8086, 0.3073, 0.9348], ["Sr", 0.6424, 0.1041, 0.7594], ["O", 0.3027, 0.4922, 0.7566], ["O", 0.4157, 0.8759, 0.7458], ["O", 0.0186, 0.4844, 0.9588], ["O", 0.6401, 0.287, 0.8523], ["La", 0.484, 0.6253, 0.8767], ["O", 0.8669, 0.7023, 0.6102], ["O", 0.1159, 0.2036, 0.7189], ["O", 0.1617, 0.8557, 0.6656], ["O", 0.65, 0.938, 0.5985], ["O", 0.8283, 0.8028, 0.6792], ["O", 0.499, 0.1074, 0.6718], ["O", 0.8212, 0.1275, 0.9619], ["La", 0.6677, 0.5878, 0.9365], ["O", 0.5203, 0.4082, 0.7873], ["O", 0.3158, 0.1059, 0.6045], ["O", 0.0974, 0.3538, 0.8057], ["La", 0.7611, 0.5196, 0.8704], ["O", 0.2502, 0.4873, 0.8952], ["Sr", 0.2483, 0.0981, 0.6915], ["La", 0.0687, 0.1223, 0.8043], ["La", 0.9535, 0.0117, 0.9493], ["O", 0.6428, 0.3256, 0.9609], ["O", 0.713, 0.8344, 0.9642], ["La", 0.5248, 0.0714, 0.8745], ["O", 0.5728, 0.4894, 0.8953], ["O", 0.2554, 0.1117, 0.7799], ["O", 0.8648, 0.9789, 0.7792], ["O", 0.7773, 0.5028, 0.6803], ["O", 0.7008, 0.6968, 0.8508], ["O", 0.5828, 0.2664, 0.7378], ["O", 0.4353, 0.6648, 0.7016], ["La", 0.1529, 0.0005, 0.8744], ["La", 0.399, 0.2904, 0.7483], ["O", 0.9809, 0.9359, 0.8366], ["La", 0.5876, 0.081, 0.6311], ["La", 0.5048, 0.7164, 0.7477], ["O", 0.5142, 0.8563, 0.6519]]}, "structure_after_r2scan": {"lattice_angstrom": [[9.567, 5.524, 0.0], [-9.567, 5.524, 0.0], [0.0, 0.0, 49.379]], "sites_fractional": [["Ga", 0.9952, 0.4876, 0.571], ["Ga", 0.1867, 0.8273, 0.5678], ["Ga", 0.9988, 0.0079, 0.5694], ["Ga", 0.1727, 0.3357, 0.5705], ["Ga", 0.3265, 0.677, 0.566], ["Ga", 0.3301, 0.157, 0.5705], ["Ga", 0.4996, 0.5049, 0.5632], ["Ga", 0.6678, 0.8485, 0.5657], ["Ga", 0.5053, 0.9884, 0.5669], ["Ga", 0.6607, 0.3341, 0.5708], ["Ga", 0.845, 0.6763, 0.5733], ["Ga", 0.8154, 0.145, 0.5673], ["N", 0.1522, 0.6517, 0.5532], ["N", 0.342, 0.9995, 0.5548], ["N", 0.1708, 0.1689, 0.5561], ["N", 0.3336, 0.5086, 0.5556], ["N", 0.498, 0.8261, 0.5518], ["N", 0.4938, 0.3335, 0.5562], ["N", 0.6718, 0.6746, 0.5582], ["N", 0.8369, 0.9969, 0.552], ["N", 0.6629, 0.1703, 0.555], ["N", 0.8312, 0.5018, 0.5579], ["N", 0.0146, 0.8409, 0.5584], ["N", 0.9939, 0.3189, 0.5573], ["Ga", 0.1636, 0.6645, 0.5148], ["Ga", 0.3344, 0.0004, 0.5156], ["Ga", 0.1671, 0.167, 0.5167], ["Ga", 0.3315, 0.5008, 0.5154], ["Ga", 0.4997, 0.8328, 0.5136], ["Ga", 0.4991, 0.3311, 0.516], ["Ga", 0.6698, 0.6694, 0.5161], ["Ga", 0.8351, 0.0008, 0.514], ["Ga", 0.6665, 0.168, 0.5158], ["Ga", 0.8338, 0.5007, 0.5177], ["Ga", 0.0025, 0.8349, 0.5175], ["Ga", 0.9991, 0.3314, 0.5171], ["N", 0.0, 0.5, 0.5027], ["N", 0.1667, 0.8333, 0.5027], ["N", 0.0, 0.0, 0.5027], ["N", 0.1667, 0.3333, 0.5027], ["N", 0.3333, 0.6667, 0.5027], ["N", 0.3333, 0.1667, 0.5027], ["N", 0.5, 0.5, 0.5027], ["N", 0.6667, 0.8333, 0.5027], ["N", 0.5, 0.0, 0.5027], ["N", 0.6667, 0.3333, 0.5027], ["N", 0.8333, 0.6667, 0.5027], ["N", 0.8333, 0.1667, 0.5027], ["Ga", 0.0, 0.5, 0.463], ["Ga", 0.1667, 0.8333, 0.463], ["Ga", 0.0, 0.0, 0.463], ["Ga", 0.1667, 0.3333, 0.463], ["Ga", 0.3333, 0.6667, 0.463], ["Ga", 0.3333, 0.1667, 0.463], ["Ga", 0.5, 0.5, 0.463], ["Ga", 0.6667, 0.8333, 0.463], ["Ga", 0.5, 0.0, 0.463], ["Ga", 0.6667, 0.3333, 0.463], ["Ga", 0.8333, 0.6667, 0.463], ["Ga", 0.8333, 0.1667, 0.463], ["N", 0.1667, 0.6667, 0.4501], ["N", 0.3333, 1.0, 0.4501], ["N", 0.1667, 0.1667, 0.4501], ["N", 0.3333, 0.5, 0.4501], ["N", 0.5, 0.8333, 0.4501], ["N", 0.5, 0.3333, 0.4501], ["N", 0.6667, 0.6667, 0.4501], ["N", 0.8333, 1.0, 0.4501], ["N", 0.6667, 0.1667, 0.4501], ["N", 0.8333, 0.5, 0.4501], ["N", 0.0, 0.8333, 0.4501], ["N", 1.0, 0.3333, 0.4501], ["Ga", 0.1667, 0.6667, 0.4104], ["Ga", 0.3333, 1.0, 0.4104], ["Ga", 0.1667, 0.1667, 0.4104], ["Ga", 0.3333, 0.5, 0.4104], ["Ga", 0.5, 0.8333, 0.4104], ["Ga", 0.5, 0.3333, 0.4104], ["Ga", 0.6667, 0.6667, 0.4104], ["Ga", 0.8333, 1.0, 0.4104], ["Ga", 0.6667, 0.1667, 0.4104], ["Ga", 0.8333, 0.5, 0.4104], ["Ga", 0.0, 0.8333, 0.4104], ["Ga", 1.0, 0.3333, 0.4104], ["N", 0.0, 0.5, 0.3975], ["N", 0.1667, 0.8333, 0.3975], ["N", 0.0, 0.0, 0.3975], ["N", 0.1667, 0.3333, 0.3975], ["N", 0.3333, 0.6667, 0.3975], ["N", 0.3333, 0.1667, 0.3975], ["N", 0.5, 0.5, 0.3975], ["N", 0.6667, 0.8333, 0.3975], ["N", 0.5, 0.0, 0.3975], ["N", 0.6667, 0.3333, 0.3975], ["N", 0.8333, 0.6667, 0.3975], ["N", 0.8333, 0.1667, 0.3975], ["Ga", 0.0, 0.5, 0.3578], ["Ga", 0.1667, 0.8333, 0.3578], ["Ga", 0.0, 0.0, 0.3578], ["Ga", 0.1667, 0.3333, 0.3578], ["Ga", 0.3333, 0.6667, 0.3578], ["Ga", 0.3333, 0.1667, 0.3578], ["Ga", 0.5, 0.5, 0.3578], ["Ga", 0.6667, 0.8333, 0.3578], ["Ga", 0.5, 0.0, 0.3578], ["Ga", 0.6667, 0.3333, 0.3578], ["Ga", 0.8333, 0.6667, 0.3578], ["Ga", 0.8333, 0.1667, 0.3578], ["N", 0.1667, 0.6667, 0.3449], ["N", 0.3333, 1.0, 0.3449], ["N", 0.1667, 0.1667, 0.3449], ["N", 0.3333, 0.5, 0.3449], ["N", 0.5, 0.8333, 0.3449], ["N", 0.5, 0.3333, 0.3449], ["N", 0.6667, 0.6667, 0.3449], ["N", 0.8333, 1.0, 0.3449], ["N", 0.6667, 0.1667, 0.3449], ["N", 0.8333, 0.5, 0.3449], ["N", 0.0, 0.8333, 0.3449], ["N", 1.0, 0.3333, 0.3449], ["H", 0.3333, 1.0, 0.3242], ["H", 0.1667, 0.1667, 0.3242], ["H", 0.3333, 0.5, 0.3242], ["H", 0.5, 0.8333, 0.3242], ["H", 0.6667, 0.6667, 0.3242], ["H", 0.6667, 0.1667, 0.3242], ["H", 0.8333, 0.5, 0.3242], ["H", 0.0, 0.8333, 0.3242], ["H", 1.0, 0.3333, 0.3242], ["Ga", 0.0044, 0.502, 0.9956], ["Ga", 0.1722, 0.8535, 0.9991], ["Ga", 0.0044, 0.9991, 0.01], ["Ga", 0.1571, 0.3205, 0.9993], ["Ga", 0.3395, 0.6764, 0.9965], ["Ga", 0.3154, 0.1452, 0.0027], ["Ga", 0.4891, 0.4892, 0.9976], ["Ga", 0.6728, 0.8276, 1.0], ["Ga", 0.5005, 0.003, 0.0017], ["Ga", 0.6645, 0.3327, 0.9987], ["Ga", 0.8415, 0.6699, 0.9971], ["Ga", 0.8315, 0.164, 0.998], ["N", 0.1689, 0.6762, 0.0095], ["N", 0.3367, 0.9965, 0.0166], ["N", 0.1673, 0.1678, 0.0165], ["N", 0.3255, 0.4982, 0.0108], ["N", 0.5078, 0.836, 0.0124], ["N", 0.4896, 0.3217, 0.0115], ["N", 0.6649, 0.6556, 0.0116], ["N", 0.8358, 0.0005, 0.0136], ["N", 0.6703, 0.1694, 0.0128], ["N", 0.8358, 0.5003, 0.0109], ["N", 0.9993, 0.8298, 0.0147], ["N", 0.9968, 0.3326, 0.0118], ["Ga", 0.1671, 0.6679, 0.0505], ["Ga", 0.3337, 0.9992, 0.0545], ["Ga", 0.1691, 0.1697, 0.055], ["Ga", 0.3323, 0.5003, 0.0511], ["Ga", 0.5004, 0.833, 0.052], ["Ga", 0.4994, 0.3324, 0.0517], ["Ga", 0.6665, 0.6642, 0.0514], ["Ga", 0.831, 0.0006, 0.0534], ["Ga", 0.6674, 0.1676, 0.0521], ["Ga", 0.8345, 0.5001, 0.051], ["Ga", 0.9996, 0.8294, 0.0539], ["Ga", 0.9992, 0.3339, 0.0514], ["N", 0.0, 0.5, 0.0656], ["N", 0.1667, 0.8333, 0.0656], ["N", 0.0, 0.0, 0.0656], ["N", 0.1667, 0.3333, 0.0656], ["N", 0.3333, 0.6667, 0.0656], ["N", 0.3333, 0.1667, 0.0656], ["N", 0.5, 0.5, 0.0656], ["N", 0.6667, 0.8333, 0.0656], ["N", 0.5, 0.0, 0.0656], ["N", 0.6667, 0.3333, 0.0656], ["N", 0.8333, 0.6667, 0.0656], ["N", 0.8333, 0.1667, 0.0656], ["Ga", 0.0, 0.5, 0.1052], ["Ga", 0.1667, 0.8333, 0.1052], ["Ga", 0.0, 0.0, 0.1052], ["Ga", 0.1667, 0.3333, 0.1052], ["Ga", 0.3333, 0.6667, 0.1052], ["Ga", 0.3333, 0.1667, 0.1052], ["Ga", 0.5, 0.5, 0.1052], ["Ga", 0.6667, 0.8333, 0.1052], ["Ga", 0.5, 0.0, 0.1052], ["Ga", 0.6667, 0.3333, 0.1052], ["Ga", 0.8333, 0.6667, 0.1052], ["Ga", 0.8333, 0.1667, 0.1052], ["N", 0.1667, 0.6667, 0.1182], ["N", 0.3333, 1.0, 0.1182], ["N", 0.1667, 0.1667, 0.1182], ["N", 0.3333, 0.5, 0.1182], ["N", 0.5, 0.8333, 0.1182], ["N", 0.5, 0.3333, 0.1182], ["N", 0.6667, 0.6667, 0.1182], ["N", 0.8333, 1.0, 0.1182], ["N", 0.6667, 0.1667, 0.1182], ["N", 0.8333, 0.5, 0.1182], ["N", 0.0, 0.8333, 0.1182], ["N", 1.0, 0.3333, 0.1182], ["Ga", 0.1667, 0.6667, 0.1578], ["Ga", 0.3333, 1.0, 0.1578], ["Ga", 0.1667, 0.1667, 0.1578], ["Ga", 0.3333, 0.5, 0.1578], ["Ga", 0.5, 0.8333, 0.1578], ["Ga", 0.5, 0.3333, 0.1578], ["Ga", 0.6667, 0.6667, 0.1578], ["Ga", 0.8333, 1.0, 0.1578], ["Ga", 0.6667, 0.1667, 0.1578], ["Ga", 0.8333, 0.5, 0.1578], ["Ga", 0.0, 0.8333, 0.1578], ["Ga", 1.0, 0.3333, 0.1578], ["N", 0.0, 0.5, 0.1708], ["N", 0.1667, 0.8333, 0.1708], ["N", 0.0, 0.0, 0.1708], ["N", 0.1667, 0.3333, 0.1708], ["N", 0.3333, 0.6667, 0.1708], ["N", 0.3333, 0.1667, 0.1708], ["N", 0.5, 0.5, 0.1708], ["N", 0.6667, 0.8333, 0.1708], ["N", 0.5, 0.0, 0.1708], ["N", 0.6667, 0.3333, 0.1708], ["N", 0.8333, 0.6667, 0.1708], ["N", 0.8333, 0.1667, 0.1708], ["Ga", 0.0, 0.5, 0.2104], ["Ga", 0.1667, 0.8333, 0.2104], ["Ga", 0.0, 0.0, 0.2104], ["Ga", 0.1667, 0.3333, 0.2104], ["Ga", 0.3333, 0.6667, 0.2104], ["Ga", 0.3333, 0.1667, 0.2104], ["Ga", 0.5, 0.5, 0.2104], ["Ga", 0.6667, 0.8333, 0.2104], ["Ga", 0.5, 0.0, 0.2104], ["Ga", 0.6667, 0.3333, 0.2104], ["Ga", 0.8333, 0.6667, 0.2104], ["Ga", 0.8333, 0.1667, 0.2104], ["N", 0.1667, 0.6667, 0.2233], ["N", 0.3333, 1.0, 0.2233], ["N", 0.1667, 0.1667, 0.2233], ["N", 0.3333, 0.5, 0.2233], ["N", 0.5, 0.8333, 0.2233], ["N", 0.5, 0.3333, 0.2233], ["N", 0.6667, 0.6667, 0.2233], ["N", 0.8333, 1.0, 0.2233], ["N", 0.6667, 0.1667, 0.2233], ["N", 0.8333, 0.5, 0.2233], ["N", 0.0, 0.8333, 0.2233], ["N", 1.0, 0.3333, 0.2233], ["H", 0.3333, 1.0, 0.244], ["H", 0.1667, 0.1667, 0.244], ["H", 0.3333, 0.5, 0.244], ["H", 0.5, 0.8333, 0.244], ["H", 0.6667, 0.6667, 0.244], ["H", 0.6667, 0.1667, 0.244], ["H", 0.8333, 0.5, 0.244], ["H", 0.0, 0.8333, 0.244], ["H", 1.0, 0.3333, 0.244], ["Sr", 0.7259, 0.8302, 0.6347], ["O", 0.647, 0.6305, 0.735], ["La", 0.6095, 0.5891, 0.6881], ["O", 0.9765, 0.0354, 0.9039], ["O", 0.1868, 0.7075, 0.7968], ["O", 0.8127, 0.5078, 0.9126], ["La", 0.4146, 0.8307, 0.8188], ["O", 0.4682, 0.4653, 0.9608], ["O", 0.9569, 0.0329, 0.6046], ["O", 0.0825, 0.9134, 0.7211], ["La", 0.0954, 0.9484, 0.6288], ["La", 0.7861, 0.9337, 0.8697], ["O", 0.1598, 0.4561, 0.6603], ["O", 0.3722, 0.7034, 0.96], ["La", 0.5733, 0.9058, 0.941], ["La", 0.0166, 0.267, 0.6332], ["O", 0.0102, 0.4695, 0.607], ["O", 0.0095, 0.7694, 0.8785], ["O", 0.892, 0.714, 0.9611], ["Sr", 0.4135, 0.1847, 0.8158], ["O", 0.9506, 0.4749, 0.8479], ["La", 0.975, 0.7192, 0.696], ["O", 0.8671, 0.1569, 0.8516], ["La", 0.2291, 0.4202, 0.7025], ["O", 0.1982, 0.0042, 0.9728], ["O", 0.5099, 0.5941, 0.6376], ["La", 0.787, 0.2673, 0.8222], ["O", 0.3133, 0.5827, 0.8401], ["Sr", 0.7012, 0.2731, 0.6947], ["O", 0.5606, 0.0683, 0.8078], ["La", 0.4833, 0.9091, 0.695], ["O", 0.6935, 0.0415, 0.7145], ["O", 0.6149, 0.1189, 0.9151], ["O", 0.1415, 0.1466, 0.6523], ["O", 0.2217, 0.2236, 0.8391], ["O", 0.7891, 0.2328, 0.6476], ["O", 0.0013, 0.6075, 0.7389], ["Sr", 0.2482, 0.4696, 0.9419], ["Sr", 0.7378, 0.4905, 0.7607], ["O", 0.1223, 0.2457, 0.9647], ["La", 0.0452, 0.7061, 0.8334], ["O", 0.2891, 0.9496, 0.8444], ["O", 0.8558, 0.6295, 0.8044], ["O", 0.5133, 0.7137, 0.7945], ["O", 0.6292, 0.3178, 0.6071], ["O", 0.6426, 0.7898, 0.9094], ["La", 0.3369, 0.6444, 0.6366], ["O", 0.3296, 0.0684, 0.9022], ["O", 0.4687, 0.0135, 0.9657], ["O", 0.8282, 0.3327, 0.7766], ["O", 0.2259, 0.3736, 0.6059], ["Sr", 0.036, 0.6913, 0.9248], ["Sr", 0.9071, 0.9914, 0.7242], ["La", 0.3446, 0.4719, 0.8034], ["La", 0.0647, 0.4956, 0.7703], ["O", 0.539, 0.8807, 0.8624], ["O", 0.3195, 0.7971, 0.5941], ["O", 0.396, 0.3664, 0.6903], ["La", 0.1006, 0.3763, 0.8568], ["Sr", 0.381, 0.3274, 0.635], ["Sr", 0.8322, 0.487, 0.6322], ["La", 0.7527, 0.7619, 0.8048], ["Sr", 0.1883, 0.8627, 0.7581], ["La", 0.427, 0.1635, 0.9413], ["La", 0.8138, 0.3188, 0.9337], ["Sr", 0.6269, 0.1022, 0.7582], ["O", 0.2908, 0.4934, 0.7554], ["O", 0.4112, 0.876, 0.7425], ["O", 0.0179, 0.4917, 0.9584], ["O", 0.6186, 0.2889, 0.851], ["La", 0.4618, 0.6297, 0.8777], ["O", 0.8633, 0.7091, 0.6097], ["O", 0.1416, 0.2107, 0.7233], ["O", 0.1446, 0.8533, 0.6642], ["O", 0.6668, 0.9929, 0.592], ["O", 0.8206, 0.8055, 0.6779], ["O", 0.4841, 0.1051, 0.6724], ["O", 0.8114, 0.1282, 0.9609], ["La", 0.6683, 0.6065, 0.936], ["O", 0.4939, 0.3988, 0.7871], ["O", 0.3118, 0.1087, 0.6064], ["O", 0.0863, 0.3462, 0.8053], ["La", 0.7331, 0.5184, 0.8689], ["O", 0.2257, 0.4859, 0.8953], ["Sr", 0.2488, 0.0929, 0.6902], ["La", 0.0513, 0.1115, 0.8012], ["La", 0.959, 0.0245, 0.9474], ["O", 0.6557, 0.333, 0.9613], ["O", 0.7146, 0.837, 0.964], ["La", 0.5057, 0.0702, 0.873], ["O", 0.5542, 0.4944, 0.8967], ["O", 0.242, 0.1032, 0.7787], ["O", 0.8556, 0.9567, 0.7758], ["O", 0.769, 0.5053, 0.6796], ["O", 0.6707, 0.6901, 0.8507], ["O", 0.5595, 0.2596, 0.7368], ["O", 0.4267, 0.6609, 0.6993], ["La", 0.1438, 0.016, 0.8704], ["La", 0.3714, 0.2821, 0.7475], ["O", 0.9497, 0.9295, 0.8337], ["La", 0.5687, 0.0942, 0.631], ["La", 0.493, 0.71, 0.7469], ["O", 0.52, 0.8686, 0.6484]]}, "definitions": "The barrier for holes is the channel's valence edge less the insulator's, and that for electrons is the insulator's conduction edge less the channel's. By our own rule, the glass's valence edge passes over one filled level for every 20 anions, which in oxides usually puts it 0.2 to 0.7 eV under the highest, and with nitrogen can put it further. Its conduction edge passes over up to as many empty levels that are spread over fewer than ten atoms.", "notes_on_the_results": {"caveats": ["Half or more of this design's stacks partly crystallised, so its mean barriers aren't those of a wholly amorphous insulator."]}, "run_times": ["r²SCAN and HSE06 on the channel's crystal (4 atoms): 11 s on 16 vCPUs (Intel Xeon).", "melt, quench and vibrations of the glass with PET-MAD, 6 runs (94 atoms): 1,243 to 1,308 s each on 4 vCPUs (AMD EPYC).", "r²SCAN relaxation of the glass in the DFT code, 6 runs (94 atoms): 327 to 1,416 s each on 16 vCPUs (Intel Xeon).", "levels of the glass in the DFT code, once with HSE06 and twice with dielectric-dependent PBE0, 6 runs (94 atoms): 475 to 871 s each on 16 vCPUs (Intel Xeon).", "melt and quench of the insulator on the channel with PET-MAD, 10 runs (271 atoms): 1,088 to 3,367 s each on 16 vCPUs (AMD EPYC).", "r²SCAN relaxation of the stack in the DFT code, 10 runs (361 atoms): 724 to 1,873 s each on 16 vCPUs (Intel Xeon)."]}